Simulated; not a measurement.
{"formula": "MgZrSb2", "space_group": "Imm2", "property": "optical response and colour of a metal", "method": {"name": "r²SCAN+rVV10", "program": "dft", "known_error": "In our tests on 21 metals, its reflectance near 633 nm missed the measured one by 4 percentage points in the median, but by 19 to 28 in copper, TiN and AuAl₂, and in an earlier test by 38 in VN."}, "notes": ["The spectrum is that of independent particles, without local fields or spin–orbit coupling. The free electrons' damping isn't calculated, but taken as 0.1 eV. The transitions between bands are smeared by 0.1 eV, and their lifetimes, which would smooth peaks and dips, are left out.", "A reflectance is a flat surface's at normal incidence, and the colour is that of its mirror reflection in daylight. They and ε are means over polarisations. The film is free-standing and has that mean ε, and the sunlight is AM1.5G. The sphere is far smaller than the wavelength, and a value for a range is a mean over photon energy.", "The lowest plasmon is taken as the first energy at which ε₁ rises through zero with an ε₂ under 2, or under 5 if that zero is sharp. The strongest peak of energy loss can lie far higher. Over 8 eV ε₁ often grazes zero, so the plasmon can be many eV wide, and another zero could have counted. Its energy hasn't been tested against measurement."], "structure": {"cell": {"a": 4.081, "b": 13.472, "c": 7.484}, "sites": [["Mg", "4d", 0, 0.1213, 0], ["Zr", "4d", 0, 0.3717, 0.0147], ["Sb", "2a", 0, 0, 0.3461], ["Sb", "2b", 0, 0.5, 0.3281], ["Sb", "4d", 0, 0.2544, 0.6805]], "relaxed_in": "r²SCAN+rVV10", "starting_structure": "a calculated one from the Alexandria database"}, "values": {"unscreened_plasma_energy_of_free_electrons_eV": 2.33, "least_unscreened_plasma_energy_over_polarisations_eV": 2.0, "polarisation_of_plasmon_and_onset": "along a", "lowest_plasmon_eV": 15.47, "interband_onset_eV": null, "reflectance_percent": {"450 nm": 46, "550 nm": 49, "633 nm": 47, "650 nm": 47}, "permittivity_at_633_nm": {"ε1": 5.8, "ε2": 17}, "interband_ε2": {"0.5 eV": 21, "0.75 eV": 26, "1 eV": 22, "1.25 eV": 21, "1.5 eV": 21, "2 eV": 18, "3 eV": 12, "5 eV": 10}, "colour_CIELAB": {"L*": 75, "a*": -2, "b*": 2, "C*": 3}, "sunlight_absorbed_by_an_opaque_piece_percent": 51, "daylight_through_a_10_nm_film_percent": 26, "width_of_hyperbolic_range_eV": 0.0, "absorption_of_a_small_sphere_in_water_um2_per_um3": {"400 to 700 nm": 16, "700 to 1350 nm": 5.2}, "mean_interband_ε2_from_800_to_2500_nm": 22}, "ground_state": {"method": "r²SCAN+rVV10", "program": "dft", "energy_above_hull_meV_per_atom": 62, "magnetic_order": "none"}, "notes_on_the_results": {"notes": ["The free electrons' plasma energy is 2.33 eV (2.6 along a, 2.0 along b and 2.3 along c). The plasmon is given for light polarised along a, where the crystal conducts best. That polarisation's ε₁ first rises through zero at 0.57 eV, but with an ε₂ of 33 that is too damped to count as a plasmon. The lowest zero that is sharp, or has little loss, is the plasmon at 15.47 eV.", "Up to 8 eV, the mean ε₂ of the transitions between bands has a local peak of 12 at 4.3 eV. For light polarised along a, the ε₂ of the transitions between bands is already over 1 at 0.3 eV, the lowest energy that is looked at, so no onset is given. A clear window, in which it stays under 1 just above the plasmon, is looked for only where the plasmon lies under 5 eV.", "At 633 nm, depending on the polarisation, it reflects 48% along a, 49% along b and 44% along c, a contrast of 5 points.", "The absorption of a small sphere of it in water has no strong, clear peak between 0.5 and 5 eV, but rises to 47 μm² per μm³ by 5 eV. The sphere's plasmon needs ε₁ near −3.5 and a small ε₂.", "From 2.19 eV to 2.67 eV, ε₁ is negative for one polarisation and positive for another, and that is the widest of several such stretches. But to count as hyperbolic it has to be larger in size than ε₂ in both, and no such range is 0.05 eV wide. Within that stretch it comes nearest at 2.48 eV, where ε is −2.4 + 13i along a, 1.6 + 18i along b and 6.2 + 16i along c."]}, "run_times": {"this_property": ["r²SCAN+rVV10 single point with independent-particle optics (8 atoms, 288 k-points, 144-point k-mesh for the optics, 120 bands, k·p interpolation between the k-points): 91 s on 4 vCPUs (Intel Xeon)."]}}